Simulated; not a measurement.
{"formula": "Na2OsO4", "space_group": "P-62m", "property": "dielectric response", "method": {"name": "r²SCAN perturbation theory, at 0 K", "program": "dft"}, "notes": ["In our tests on crystals that have gaps under 1.5 eV and no Pb or Bi, the electronic permittivity was up to 40% off.", "The indices and the reflectance, at normal incidence, hold well below the gap and above the vibrations, and the polarisability is by Clausius and Mossotti's relation. A single permittivity is a mean over directions, and the single index and the reflectance follow from the mean electronic permittivity. The principal indices are listed lowest first, and the birefringence is their spread.", "Tensors have x along a and y in the plane of a and b, and a Born tensor is that of the atom at its site's listed position, with a row for each direction of the field. An element's sites are numbered in the structure's order.", "The listed frequencies are harmonic, at Γ and transverse, with each degenerate set given once, and a negative one is imaginary. Stability away from Γ wasn't calculated.", "The values leave out spin–orbit coupling.", "The remaining notes are on the crystal's structure and ground state.", "A real form can lie above another if it is made at high pressure or temperature. DFT can also misrank two forms, as r²SCAN puts rutile above anatase, and hcp Co above bcc."], "caution": "Some of these results are doubtful; see the notes after them.", "structure": {"cell": {"a": 9.495, "c": 3.159}, "sites": [["Na", "1a", 0, 0, 0], ["Na", "2d", "1/3", "2/3", 0.5], ["Na", "3g", 0.3049, 0, 0.5], ["Os", "3f", 0.6703, 0, 0], ["O", "3g", 0.5425, 0, 0.5], ["O", "3g", 0.8064, 0, 0.5], ["O", "6j", 0.2159, 0.4325, 0]], "relaxed_in": "r²SCAN", "starting_structure": "a calculated one from the Materials Project"}, "values": {"static_permittivity": null, "electronic_permittivity": 4.66, "ionic_permittivity": null, "refractive_index": 2.16, "principal_refractive_indices": [1.975, 1.975, 2.487], "birefringence": 0.512, "reflectance_below_the_gap": 0.135, "electronic_polarisability_Å3_per_formula_unit": 10.8, "static_permittivity_tensor": null, "electronic_permittivity_tensor": [[3.9, 0, 0], [0, 3.9, 0], [0, 0, 6.18]], "born_charges_e": [{"site": "Na1", "mean": 1.24, "tensor": [[1.32, 0, 0], [0, 1.32, 0], [0, 0, 1.1]]}, {"site": "Na2", "mean": 1.2, "tensor": [[1.31, -0.32, 0], [0.32, 1.31, 0], [0, 0, 0.99]]}, {"site": "Na3", "mean": 1.14, "tensor": [[0.91, 0, 0], [0, 1.57, 0], [0, 0, 0.93]]}, {"site": "Os", "mean": 5.6, "tensor": [[2.39, 0, 0], [0, 5.08, 0], [0, 0, 9.33]]}, {"site": "O1", "mean": -2.11, "tensor": [[-1.43, 0, 0], [0, -1.01, 0], [0, 0, -3.91]]}, {"site": "O2", "mean": -2.13, "tensor": [[-1.72, 0, 0], [0, -0.97, 0], [0, 0, -3.71]]}, {"site": "O3", "mean": -1.85, "tensor": [[-2.4, 0.83, 0], [0.68, -1.32, 0], [0, 0, -1.83]]}], "infrared_active_frequencies_cm-1": [-134, 75, 85, 132, 139, 150, 161, 187, 200, 216, 243, 264, 330, 427, 510, 527, 542, 630, 796, 846], "permittivity_that_each_adds": null, "other_optical_frequencies_cm-1": [-108, 67, 86, 95, 112, 137, 174, 211, 219, 284, 333, 350, 352, 422, 501, 540, 576, 623, 817, 845], "highest_polar_longitudinal_frequency_cm-1": 854}, "ground_state": {"method": "r²SCAN", "program": "dft", "energy_above_hull_meV_per_atom": 10, "magnetic_order": "none"}, "notes_on_the_results": {"notes": ["The least direct gap is only 0.65 eV in r²SCAN, whose gaps are usually too narrow, so the electronic permittivity and the figures that grow with it may be too large. In our tests r²SCAN's ε∞ was 7% above measurement in GaAs, but 29% in Cu₂O, whose band edge has d states.", "The static permittivity is too unsure to count as a result. A vibration at Γ is imaginary, at 134i cm⁻¹, so in r²SCAN the crystal would distort, unless zero-point motion or heat holds it. The ions' response holds only at a minimum. Moving the atoms along the vibration at 134i cm⁻¹ would lower the space group to P31m. From the electrons and the real vibrations alone, the static permittivity would be 11.8 in the plane of a and b and 18.8 along c, with a mean of 14.1. That leaves out a polar vibration that came out imaginary or at zero, so a real crystal's value may be far higher for a field along that vibration's dipole.", "The lowest optical vibration's kinetic energy is 55% O, 31% Os and 13% Na, and the highest one's 99% O.", "By site, the lowest vibration's kinetic energy is 50% O3 and 31% Os.", "The remaining notes are on the crystal's structure and ground state.", "The crystal lies 10 meV per atom above another structure of this formula, one built by analogy with a form of Na₂UO₄, in space group Pba2.", "At its size, the gap in r²SCAN is typically 20 to 40% too narrow, by our tests, and can be under half the real one."], "on_the_method": {"known_error": "In our tests against measurements, in r²SCAN, electronic permittivities under 5, in transition metals' compounds, were typically 10% off (4 crystals)."}}, "run_times": {"this_property": ["r²SCAN DFPT Γ-point phonons, permittivity and Born charges with their ground state (21 atoms, 192 k-points, further k-points of its own for the field's response): 3.9 min on 16 vCPUs (Intel Xeon)."]}}